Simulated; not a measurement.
{"formula": "AuIrF6", "space_group": "P-1", "property": "dielectric response", "method": {"name": "r²SCAN finite displacements for the vibrations and the Born charges, by forces and Berry phases, and HSE06 perturbation theory for the electronic permittivity, at 0 K, in its magnetic order", "program": "dft", "known_error": "In our tests of this method on magnetic insulators in which HSE06 gave a value, most of them with a U, the electronic permittivity was typically 5% from the measured one (12 crystals, whose mean errors reached 10%), and the static one typically 7% (15, many measured at room temperature, whose mean errors reached 21%), but no tested crystal was made of layers or chains or had a moment on a 4d or 5d metal."}, "notes": ["Perturbation theory here doesn't take r²SCAN with spin, so the electronic permittivity is HSE06's, on the same structure.", "The indices and the reflectance, at normal incidence, hold well below the gap and above the vibrations, and the polarisability is by Clausius and Mossotti's relation. A single permittivity is a mean over directions, and the single index and the reflectance follow from the mean electronic permittivity. The principal indices are listed lowest first, and the birefringence is their spread.", "Tensors have x along a and y in the plane of a and b, and a Born tensor is that of the atom at its site's listed position, with a row for each direction of the field. An element's sites are numbered in the structure's order.", "The listed frequencies are harmonic, at Γ and transverse, with each degenerate set given once. Stability away from Γ wasn't calculated.", "The values leave out spin–orbit coupling.", "The remaining notes are on the crystal's structure and ground state.", "The magnetic orders were compared without spin–orbit coupling, which is strong on Ir, and can change which is lowest.", "r²SCAN can choose the wrong magnetic order, or give one to a crystal that really has none."], "caution": "Some of these results are doubtful; see the notes after them.", "values": {"static_permittivity": 6.69, "electronic_permittivity": 3.88, "ionic_permittivity": 2.81, "refractive_index": 1.97, "principal_refractive_indices": [1.641, 2.073, 2.155], "birefringence": 0.513, "reflectance_below_the_gap": 0.107, "electronic_polarisability_Å3_per_formula_unit": 13.3, "static_permittivity_tensor": [[8.21, 0.04, -0.61], [0.04, 4.61, -0.7], [-0.61, -0.7, 7.24]], "electronic_permittivity_tensor": [[4.35, 0.12, 0.18], [0.12, 2.84, -0.47], [0.18, -0.47, 4.44]], "born_charges_e": [{"site": "Au", "mean": 2.88, "tensor": [[3.89, 0.44, 0.28], [0.11, 1.63, -0.43], [0.21, -0.66, 3.13]]}, {"site": "Ir", "mean": 2.27, "tensor": [[2.67, -0.85, -0.18], [0.88, 2.82, 1.57], [-1.45, 1.89, 1.33]]}, {"site": "F1", "mean": -0.91, "tensor": [[-0.6, -0.38, -0.09], [-0.34, -1.23, -0.85], [-0.11, -0.69, -0.9]]}, {"site": "F2", "mean": -0.94, "tensor": [[-1.77, 0.12, 0.54], [-0.43, -0.27, 0.03], [1.37, -0.33, -0.77]]}, {"site": "F3", "mean": -0.73, "tensor": [[-0.91, 0.47, -0.49], [0.27, -0.72, 0.24], [-0.63, 0.41, -0.55]]}], "infrared_active_frequencies_cm-1": [75, 126, 139, 203, 222, 239, 266, 349, 387, 528, 554, 598], "permittivity_that_each_adds": [0.38, 0.97, 0.54, 0.05, 0.07, 0.09, 0.04, 0.02, 0.04, 0.12, 0.3, 0.18], "other_optical_frequencies_cm-1": [95, 105, 154, 225, 238, 269, 506, 528, 607], "highest_polar_longitudinal_frequency_cm-1": 654}, "structure": {"cell": {"a": 5.052, "b": 4.972, "c": 5.492, "alpha": 106.83, "beta": 93.1, "gamma": 117.76}, "sites": [["Au", "1a", 0, 0, 0], ["Ir", "1f", 0.5, 0, 0.5], ["F", "2i", 0.14, 0.6125, 0.2839], ["F", "2i", 0.256, 0.1356, 0.7032], ["F", "2i", 0.4382, 0.1946, 0.2529]], "relaxed_in": "r²SCAN", "starting_structure": "a calculated one from the Alexandria database"}, "ground_state": {"method": "r²SCAN", "program": "dft", "energy_above_hull_meV_per_atom": 31, "magnetic_order": "ferromagnetic"}, "notes_on_the_results": {"notes": ["Light that passes straight through the layers has indices of 2.071 and 2.143, which differ by 0.072.", "For a field straight across the layers the static permittivity is 4.48. Of the 2.81 that the ions add to the mean permittivity, 0.97 comes from the vibration at 126 cm⁻¹ (kinetic energy 54% Au, 26% Ir and 19% F), 0.54 from that at 139 cm⁻¹ (53% Au, 26% F and 22% Ir) and 0.38 from that at 75 cm⁻¹ (60% Au, 28% Ir and 12% F). The polar vibrations' mean frequency, weighted by what each adds and taken over inverse squares, is 131 cm⁻¹.", "The lowest optical vibration's kinetic energy is 60% Au, 28% Ir and 12% F, and the highest one's 100% F.", "Where the gap without exact exchange is narrow or closed, as it is here, HSE06's electronic permittivity can be far off.", "The structure's symmetry forbids piezoelectricity.", "For comparison, the crystal was relaxed again and calculated wholly in PBEsol, with a U of 2.5 eV on Au and 2.5 eV on Ir. Its volume there is 1.8% larger. Its gap on the k-mesh is then 0.60 eV. That gives a mean electronic permittivity of 6.55 and a static one of 8.94, with the lowest vibration at 70 cm⁻¹. That relaxation, and any run in PBEsol with phonons or Berry phases, count in this record's times, but not in its values.", "The remaining notes are on the crystal's structure and ground state.", "Without a U, the gap in r²SCAN of a compound with moments on an open d shell can be several times too narrow."]}, "run_times": {"this_property": ["r²SCAN finite-difference Γ-point phonons with their ground state (8 atoms, 336 k-points, spin-polarised): 4.5 min on 16 vCPUs (AMD EPYC).", "r²SCAN single point with Berry-phase polarisation, 25 runs (8 atoms, 448 k-points, spin-polarised): 13 to 26 s each on 16 vCPUs (AMD EPYC), summing to 8.4 min.", "HSE06 single point (8 atoms, 80 k-points, spin-polarised): 40 s on 16 vCPUs (AMD EPYC).", "HSE06 DFPT permittivity and Born charges with their ground state (8 atoms, 80 k-points, further k-points of its own for the field's response, spin-polarised): 8.1 min on 32 vCPUs (AMD EPYC).", "PBEsol+U single point, 4 runs (8 atoms, spin-polarised): from 8 s (48 k-points, light settings) to 12 s (96 k-points) on 4 vCPUs (AMD EPYC), summing to 38 s.", "PBEsol+U single point (8 atoms, 384 k-points, spin-polarised): 14 s on 16 vCPUs (AMD EPYC).", "PBEsol+U search for the lowest filling of the orbitals, 2 runs (8 atoms, 3×3×3 k-mesh, spin-polarised, light settings): 5 to 29 s each on 4 vCPUs (AMD EPYC).", "PBEsol+U relaxation, 2 runs (8 atoms, spin-polarised): 18 s (336 k-points, 2 steps) and 27 s (180 k-points, 11 steps) on 16 vCPUs (AMD EPYC).", "PBEsol+U single point with band energies, 3 runs (8 atoms, 336 k-points, spin-polarised): from 12 s (bands at 46 k-points) to 21 s (bands at 547 k-points) on 16 vCPUs (AMD EPYC), summing to 47 s.", "PBEsol+U DFPT Γ-point phonons, permittivity and Born charges with their ground state (8 atoms, 336 k-points, further k-points of its own for the field's response, spin-polarised): 79 s on 16 vCPUs (AMD EPYC).", "Together these used 8.8 vCPU-hours."]}}